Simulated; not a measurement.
{"formula": "Fe3Te2", "space_group": "Ibam", "property": "relaxed structure and formation energy", "method": {"name": "r²SCAN+rVV10", "program": "dft", "known_error": "On layered crystals in our tests, it missed measured formation enthalpies by 0.08 eV per atom and volumes by 1.9% on average. Its competing phases and elements may have used any of our builds. Put on one zero, their energies agreed within 0.13 meV per atom in nine of ten, but about one magnetic run in fifty ended in another state."}, "notes": ["A learned potential took the relaxation's first steps, and DFT finished it. No distortion of lower symmetry was looked for, except any that an order of spins or orbitals brings, so the crystal may be unstable against one.", "The values with spin–orbit coupling rest on a further run, with no atom moved and the spins started along c. All the others leave it out.", "The hull is built from a list of measured and predicted phases of these elements, in the same method. Most of those were relaxed by a learned potential and then loosely by DFT, which in a few left the potential's cell as it was.", "In our tests the cohesive energies of 22 transition metals missed by 0.4 eV per atom on average, and a compound carries its elements' errors in proportion.", "The states at the Fermi level are averaged over about 0.1 eV.", "A label such as Fe1 counts that element's sites, in the structure's order.", "The formation energy is relative to ferromagnetic bcc Fe and trigonal Te.", "r²SCAN+rVV10 can give a metal moments that are too large, or that the real one lacks, and can choose the wrong order.", "r²SCAN puts the magnetic metals Cr, Fe and Co too low in energy beside many of their compounds, so this crystal's energy above the hull may be too high."], "values": {"formation_energy_eV_per_atom": -0.012, "energy_above_hull_meV_per_atom": 70, "cohesive_energy_eV_per_atom": 3.97, "band_gap_eV": 0.0, "states_at_fermi_level_per_eV_per_atom": 0.45, "unenhanced_sommerfeld_coefficient_mJ_per_K2_per_mol_of_atoms": 1.05, "density_g_per_cm3": 6.82, "volume_Å3_per_atom": 20.6, "magnetic_order": "antiferromagnetic", "kind_of_order_is_decided_in_this_method": true, "net_moment_μB_per_formula_unit": 0.0, "formation_energy_with_spin_orbit_eV_per_atom": -0.007, "band_gap_with_spin_orbit_eV": 0.0, "states_at_fermi_level_with_spin_orbit_per_eV_per_atom": 0.44, "dimensions_of_bonding": 2, "is_polar": false, "nearest_neighbours_Å": {"Fe–Fe": 2.35, "Fe–Te": 2.7}, "neighbours": {"Fe1": "6 Fe (2 at 2.35 and 4 at 2.64 Å, the nearest two 180° apart) and 4 Te at 2.70 Å", "Fe2": "7 Fe at 2.37 to 2.94 Å and 4 Te (2 at 2.71, 1 at 2.75 and 1 at 2.81 Å)", "Te": "6 Fe at 2.70 to 2.81 Å"}, "lowest_mixture_of_other_formulas": [{"formula": "FeTe", "space_group": "Cmme", "share_of_atoms": 0.8, "formation_energy_eV_per_atom": -0.103, "structure_is_from": "the Materials Project"}, {"formula": "Fe", "share_of_atoms": 0.2}], "energy_above_that_mixture_meV_per_atom": 70}, "structure": {"cell": {"a": 6.235, "b": 14.088, "c": 4.691}, "sites": [["Fe", "4a", 0, 0, 0.25], ["Fe", "8j", 0.1416, 0.4439, 0], ["Te", "8j", 0.2402, 0.1365, 0]], "relaxed_in": "r²SCAN+rVV10", "before_relaxation": {"source": "a calculated one from the Alexandria database", "space_group": "Ibam", "cell": {"a": 6.061, "b": 14.545, "c": 4.624}, "sites": [["Fe", "4a", 0, 0, 0.25], ["Fe", "8j", 0.1364, 0.4443, 0], ["Te", "8j", 0.2377, 0.1321, 0]]}}, "notes_on_the_results": {"notes": ["Through its 4 Te, Fe1 shares edges with 6 Fe, and corners with 8 Fe (Fe–Te–Fe 102 to 103°). Through its 4 Te, Fe2 shares edges with 7 Fe, and corners with 6 Fe (Fe–Te–Fe 102 to 120°).", "The strongest bonds, judged by their lengths, form layers, and the shortest contact between those is Te–Te at 3.97 Å.", "Another structure of this formula, one built by analogy in space group P2_1/m, lies 12 meV per atom below the crystal. That structure has a formation energy of −0.024 eV per atom and 19.1 Å³ per atom, and is listed with 10 atoms in its primitive cell. On its own mesh of k-points, that structure's gap is zero in r²SCAN+rVV10 (a full calculation may find another magnetic order, and a gap that differs by about 1 eV)."]}, "run_times": {"relaxation_and_ground_state": ["The learned potential PET-OMat, first guess at the structure, which DFT may not use (10 atoms): 9 s on 4 vCPUs (AMD EPYC).", "r²SCAN+rVV10 single point, 2 runs (10 atoms): 10 s (160 k-points, light settings) and 13 s (48 k-points, spin-polarised) on 4 vCPUs (Intel Xeon).", "r²SCAN+rVV10 single point, 21 runs (spin-polarised, light settings): from 7 s (10 atoms, 160 k-points) to 94 s (20 atoms, 120 k-points) on 16 vCPUs, summing to 8.6 min.", "r²SCAN+rVV10 relaxation, 7 runs (spin-polarised): from 17 s (10 atoms, 200 k-points, 2 steps) to 9.7 min (20 atoms, 108 k-points, 12 steps) on 16 vCPUs (Intel Xeon), summing to 19 min.", "r²SCAN+rVV10 single point, 3 runs (spin-polarised, light settings): from 31 s to 63 s (both of those: 10 atoms, 160 k-points) on 16 vCPUs (Intel Xeon), summing to 2.4 min.", "r²SCAN+rVV10 single point with band energies (20 atoms, 216 k-points, bands at 124 k-points, spin-polarised): 2.2 min on 16 vCPUs (Intel Xeon).", "r²SCAN+rVV10 single point with density of states (20 atoms, 64 k-points, 512-point k-mesh for the density of states, spin-polarised): 68 s on 16 vCPUs (Intel Xeon).", "r²SCAN+rVV10+SOC single point with density of states (20 atoms, 64 k-points, 512-point k-mesh for the density of states): 4.3 min on 16 vCPUs (Intel Xeon).", "Together these used 10 vCPU-hours."]}}